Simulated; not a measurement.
{"formula": "NiCoFeF6", "space_group": "P4_2nm", "property": "orbital make-up of the electronic states", "method": {"name": "r²SCAN+U (U = 2.4 eV on Ni, 2.3 eV on Co and 2.5 eV on Fe), with Löwdin's projections of the states", "program": "our DFT code", "known_error": "In our tests on eleven compounds of Cr to Ni, VASP's U, which acts on other orbitals than our DFT code's, gave the d states 1 to 9 points more of the valence edge, in one made the lowest empty state another band's, and moved the d states' centre up by up to 0.4 eV and the anion's p down by up to 0.6 in the five where those were compared, while another choice of orbitals often changes a share by 10 to 60% of itself."}, "notes": ["Our DFT code projects the states on free atoms' orbitals, made orthogonal by Löwdin's method, and our own script averages over energy, so counts and shares are approximate.", "A shell's centre is the mean energy of the middle 80% of its filled states, over all its element's atoms, and its marks are the means around their 10% and 90% points. Its count includes its share of the bonds, so a formally empty shell has one too.", "What a shell has below the lowest energy that is counted, as in the 2s bands of N, O and F, is left out, so its count can be short.", "Energies are from the valence-band top, and states are counted down to −12 eV. A shell may have gaps between its marks, so its centre is a mean and needn't be a level. Weight in a distant band can pull a mark far out, and the centre too.", "The U lowers the filled states of the shell that it acts on and raises the empty ones, so these figures depend on its size.", "The shares of the highest filled and the lowest empty state are means over any states that are degenerate with them. Those within 0.3 eV can differ, since a flatter band nearby can outweigh that state.", "The rest of the states lies in shells that aren't named, such as most elements' outer s, or in no orbital, as between the atoms. Most metals' empty p shells aren't projected on, so their neighbours' counts and shares take in part of that weight.", "The remaining notes are on the crystal's structure and ground state.", "In our tests on five chlorides and bromides, the gap in r²SCAN with a U was up to 1.5 eV too narrow. We have tested no fluoride, whose gap may be several eV too narrow.", "r²SCAN+U can choose the wrong magnetic order, or give one to a crystal that really has none."], "caution": "The crystal's structure or ground state is in some doubt; see the notes after the results.", "values": {"filled_shells": {"Ni 3d": {"electrons_per_atom": 8.1, "centre_eV": -3.85, "lower_mark_eV": -7.0, "upper_mark_eV": -2.5}, "Co 3d": {"electrons_per_atom": 7.1, "centre_eV": -3.43, "lower_mark_eV": -6.8, "upper_mark_eV": -1.4}, "Fe 3d": {"electrons_per_atom": 6.1, "centre_eV": -3.22, "lower_mark_eV": -6.6, "upper_mark_eV": -0.3}, "F 2p": {"electrons_per_atom": 5.7, "centre_eV": -5.48, "lower_mark_eV": -7.3, "upper_mark_eV": -3.2}}, "shares_within_0.3_eV_of_the_valence_band_top_percent": {"Fe 3d": 94, "F 2p": 4, "Co 3d": 1, "the rest": 1}, "shares_within_0.3_eV_of_the_conduction_band_bottom_percent": {"Co 3d": 51, "Ni 3d": 42, "F 2p": 5, "the rest": 2}, "shares_of_the_highest_filled_state_percent": {"Fe 3d": 93, "F 2p": 5, "Co 3d": 1, "the rest": 1}, "shares_of_the_lowest_empty_state_percent": {"Co 3d": 96, "F 2p": 3, "the rest": 1}}, "structure": {"cell": {"a": 4.689, "c": 9.555}, "sites": [["Ni", "2a", 0, 0, 0], ["Co", "2a", 0, 0, 0.334], ["Fe", "2a", 0, 0, 0.6667], ["F", "4c", 0.1951, 0.1951, 0.1642], ["F", "4c", 0.1971, 0.1971, 0.839], ["F", "4c", 0.2001, 0.2001, 0.4974]], "relaxed_in": "r²SCAN+U (U = 2.4 eV on Ni, 2.3 eV on Co and 2.5 eV on Fe)", "starting_structure": "a calculated one from the Alexandria database"}, "ground_state": {"method": "r²SCAN+U", "program": "our DFT code", "energy_above_hull_meV_per_atom": 3, "magnetic_order": "antiferromagnetic"}, "notes_on_the_results": {"notes": ["The remaining notes are on the crystal's structure and ground state.", "The electrons with a U may settle in several states, and this is the lowest that a search found in this cell."]}, "run_times": {"this_property": ["Our DFT code, r²SCAN+U single point with density of states (18 atoms, 108 k-points, 864-point k-mesh for the density of states, spin-polarised): 1.9 min on 16 vCPUs (AMD EPYC)."]}}